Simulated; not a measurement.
{"formula": "C10H6N2O4", "space_group": "P-1", "property": "point defect", "of": {"defect": "N vacancy", "site": ["N", "2i", 0.4203, 0.0322, 0.1943]}, "method": {"name": "HSE06 supercell at one k-point, with the atoms held where r²SCAN+rVV10 left them after a search in PBEsol, and corrected for its size", "program": "VASP 6.6.1, with our DFT code for the band gap and the permittivities, and pydefect 0.10.1 for the correction", "known_error": "Seven anion vacancies' levels were 0.5 eV from measured ones on average."}, "notes": ["Charges from +3 to −1 were calculated, in a supercell of 88 atoms whose images lie 9.2 Å apart. There, at one mean-value k-point, away from Γ, VASP relaxed 15 defect structures with PBEsol, and then, with r²SCAN+rVV10, the best at each charge that the defect held. A relaxation stops, often at its first step in the second functional, once it is predicted to gain under 4 meV more in the first or 8 meV in the second, and that gain is counted. One that runs out of steps may have up to 50 meV left. The size correction (after Kumagai and Oba) uses a static permittivity of 2.7 to 4.7 by axis. Of two sites it is on the one that is lowest at a charge of +1, by 0.09 eV in PBEsol. Its other charges were started only there, and on another site its levels may differ.", "Only the nearest neighbours are listed, so longer bonds may be left out.", "The remaining notes are on the crystal's structure and ground state.", "In a crystal of molecules, the gap in r²SCAN+rVV10 was typically 35 to 45% narrower than by G₀W₀ in our tests."], "caution": "Some of these results are doubtful; see the notes after them.", "values": {"host_band_gap_eV": 2.84, "stable_charges": [1, 0, -1], "transition_levels": [{"charges": "+1/0", "above_valence_band_eV": 0.14, "below_conduction_band_eV": 2.7}, {"charges": "0/-1", "above_valence_band_eV": 2.52, "below_conduction_band_eV": 0.31}]}, "structure": {"cell": {"a": 7.494, "b": 7.036, "c": 9.085, "alpha": 111.64, "beta": 104.01, "gamma": 91.12}, "sites": [["C", "2i", 0.0243, 0.192, 0.2433], ["C", "2i", 0.0602, 0.3358, 0.177], ["C", "2i", 0.0997, 0.2274, 0.4065], ["C", "2i", 0.1722, 0.5161, 0.2766], ["C", "2i", 0.2165, 0.4107, 0.5133], ["C", "2i", 0.2526, 0.5579, 0.4452], ["C", "2i", 0.3006, 0.468, 0.6851], ["C", "2i", 0.3696, 0.7424, 0.5438], ["C", "2i", 0.417, 0.6471, 0.7798], ["C", "2i", 0.4511, 0.7816, 0.7063], ["H", "2i", 0.0009, 0.6967, 0.952], ["H", "2i", 0.0692, 0.1127, 0.4519], ["H", "2i", 0.0653, 0.95, 0.8345], ["H", "2i", 0.2041, 0.6288, 0.2285], ["H", "2i", 0.3965, 0.8512, 0.4907], ["H", "2i", 0.4818, 0.6819, 0.908], ["O", "2i", 0.2071, 0.159, 0.6979], ["O", "2i", 0.293, 0.4278, 0.9242], ["O", "2i", 0.3349, 0.0112, 0.0551], ["O", "2i", 0.4021, 0.9061, 0.2556], ["N", "2i", 0.2648, 0.3424, 0.7747], ["N", "2i", 0.4203, 0.0322, 0.1943]], "relaxed_in": "r²SCAN+rVV10", "starting_structure": "a measured one from the Crystallography Open Database"}, "ground_state": {"method": "r²SCAN+rVV10", "program": "our DFT code", "energy_above_hull_meV_per_atom": 511, "magnetic_order": "none"}, "notes_on_the_results": {"notes": ["VASP then ran HSE06 on three of the defect's structures and on the perfect cell, with the atoms held. Those are the states that were stable in r²SCAN or might become so, and the hybrid hasn't tested any other charge. The valence-band top is the perfect cell's highest level, moved by r²SCAN's step from its k-point to the true top, and the gap of 2.8 eV is HSE06's by our DFT code.", "As the Fermi level rises through the gap, the defect's charge goes from +1 to 0, then −1. (+1/0) lies 0.14 eV above the valence-band top and 2.70 eV below the conduction-band bottom. (0/−1) lies 2.52 eV above the valence-band top and 0.31 eV below the conduction-band bottom.", "Counting from the valence-band top, the study from r²SCAN+rVV10's energies, in the same gap, has (+1/0) at 0.11 eV; (0/−1) at 2.35 eV.", "At a charge of +1, one O atom nearby moves 1.4 Å, and then has 1 O at 1.46 Å and 1 C at 1.49 Å, while one other O atom moves 1.3 Å, and 4 atoms have between them formed 2 C–O bonds of 1.38 to 1.49 Å and 1 O–O bond of 1.46 Å. At a charge of 0, with one unpaired electron and 73% of the atoms' spin on two O, one O atom nearby moves 1.2 Å, into the empty site, and then has 1 O at 1.34 Å and 1 C at 1.39 Å. At a charge of −1, one O atom nearby moves 1.3 Å, into the empty site, and then has 1 C at 1.34 Å and 1 O at 1.44 Å.", "At a charge of +1, HSE06 leaves a force of 0.8 eV/Å, net of any in the perfect cell, on an atom, so that state might gain up to some tenths of an eV by relaxing.", "HSE06 often makes so wide a gap too narrow, by a few tenths of an eV or, in the widest, by over 2 eV, so levels may lie further from one edge or both than is given, and one just inside the true gap may be missed.", "The remaining notes are on the crystal's structure and ground state.", "The crystal's relaxation moved far from the starting structure.", "Its volume ends 10% smaller and its cell's b ends 9% shorter than in the measured structure from which it began. The calculation leaves out thermal and zero-point expansion."]}, "run_times": {"this_property": ["Our DFT code, r²SCAN single point, 2 runs (44 atoms): 10 s (96 k-points) and 11 s (36 k-points) on 16 vCPUs (AMD EPYC).", "Our DFT code, r²SCAN single point with band energies, 3 runs (44 atoms): from 11 s (48 k-points, bands at 4 k-points) to 17 s (36 k-points, bands at 69 k-points) on 16 vCPUs, summing to 40 s.", "Our DFT code, HSE06 single point with band energies (44 atoms, 36 k-points, bands at 3 k-points): 4.1 min on 32 vCPUs (Intel Xeon).", "Our DFT code, r²SCAN DFPT Γ-point phonons, permittivity and Born charges with their ground state (44 atoms, 36 k-points, further k-points of its own for the field's response): 2.9 min on 16 vCPUs (Intel Xeon).", "pydefect, finite-size charge corrections, 17 runs: 2 to 4 s each on 4 vCPUs, summing to 45 s.", "Its runs, timed or not, include those on the perfect crystal, and the semilocal search for the defect's structures."]}}